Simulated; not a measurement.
{"formula": "CaCe2I6", "space_group": "C2/m", "property": "effective masses", "method": {"name": "r²SCAN+rVV10 without spin–orbit coupling or phonons, as the bare bands' conductivity masses, averaged over each edge's carriers at 300 K", "program": "The DFT code and BoltzTraP2 26.3.1"}, "notes": ["A carrier's mass is the harmonic mean over directions.", "The distance to the next band is the least at one k-point, among the states within 0.1 eV of the edge.", "Spin–orbit coupling on its heavy atoms can change the masses markedly.", "The moments are held in their order, which a real crystal may have lost at 300 K. Another order, even of nearly the same energy, can halve or double a heavy mass.", "Values are capped at 50 mₑ. A heavier mass is only rough, and the interpolation's noise can make it far too light.", "The remaining notes are on the crystal's structure and ground state.", "r²SCAN leaves the 4f electron of trivalent Ce at the Fermi level, which can make an insulator a metal. A partly filled 4f shell has several states in r²SCAN, and a calculation can end in one that is up to 0.1 eV per atom above the lowest.", "The ground state leaves out spin–orbit coupling, which may narrow its gap.", "Beside the open 4f shell of trivalent Ce, Eu or Yb, the gap in r²SCAN+rVV10 usually opens at the 4f levels, and was 4 to 8 times too narrow in our tests on five oxides.", "r²SCAN+rVV10 can choose the wrong magnetic order, or give one to a crystal that really has none."], "caution": "Some of these results are doubtful; see the notes after them.", "structure": {"cell": {"a": 16.598, "b": 4.319, "c": 10.572, "beta": 106.48}, "sites": [["Ca", "2a", 0, 0, 0], ["Ce", "4i", 0.3176, 0, 0.6407], ["I", "4i", 0.0299, 0, 0.3062], ["I", "4i", 0.3227, 0, 0.3385], ["I", "4i", 0.3603, 0, 0.9655]], "relaxed_in": "r²SCAN+rVV10", "starting_structure": "a calculated one from the Alexandria database"}, "values": {"electron_mass_mₑ": 35, "electron_masses_by_direction_mₑ": {"along b": 12, "at 2° from the normal to the ab plane": "over 50", "at 2° from a": "over 50"}, "electron_mass_within_layers_mₑ": 24, "electron_density_of_states_mass_mₑ": 21, "effective_density_of_conduction_states_at_300_K_per_cm3": 2.3e+21, "distance_to_the_next_conduction_band_of_its_spin_eV": 0.0, "hole_mass_mₑ": 6.3, "hole_masses_by_direction_mₑ": {"along b": 3.2, "at 2° from c": 6.6, "at 2° from the normal to the bc plane": "over 50"}, "hole_mass_within_layers_mₑ": 5.1, "hole_density_of_states_mass_mₑ": 5.0, "effective_density_of_valence_states_at_300_K_per_cm3": 2.8e+20, "distance_to_the_next_valence_band_of_its_spin_eV": 0.0}, "ground_state": {"method": "r²SCAN+rVV10", "program": "dft", "energy_above_hull_meV_per_atom": 14, "magnetic_order": "antiferromagnetic", "kind_of_order_is_decided_in_this_method": false}, "notes_on_the_results": {"notes": ["Electrons: 12.1 mₑ along b, 440 at 2° from the normal to the ab plane and 1300 at 2° from a, with a harmonic mean of 35.1. Within the layers the mass runs from 12.1 mₑ along b to 530 at 26° from [101], with a harmonic mean of 23.7, or 19.5 with the heavier counted as 50. Their density-of-states mass, with all bands and valleys, is 20.5 mₑ. At the edge's own wavevector, the next band of its spin lies 0.02 eV higher. Among the states within 0.1 eV of the edge, that vertical distance falls to zero.", "Holes: 3.20 mₑ along b, 6.59 at 2° from c and 66 at 2° from the normal to the bc plane, with a harmonic mean of 6.26. Within the layers the mass runs from 3.20 mₑ along b to 12.4 at 26° from [101], with a harmonic mean of 5.09. Their density-of-states mass, with all bands and valleys, is 4.99 mₑ. At the edge's own wavevector, the next band of its spin lies 0.23 eV lower. Among the states within 0.1 eV of the edge, that vertical distance falls to zero.", "HSE06 puts a band edge in another valley, so the masses may differ from these.", "The gap of these bands, 0.51 eV, is well under HSE06's, 0.99, so their edges may be other states than the real ones, or have other shapes.", "The conduction band may be cerium's 4f, which r²SCAN misplaces.", "The magnetic cell is twice as large as the crystal's primitive cell. That folds the bands, so the next band can be the same one, brought from another wavevector.", "The remaining notes are on the crystal's structure and ground state.", "The magnetic order is undecided, since the states that were compared may fill their orbitals differently."], "on_the_method": {"known_error": "We have no test on magnets or on bands as narrow as its electrons' and holes', whose masses depend strongly on the functional, and whose real carriers often hop as small polarons."}}, "run_times": {"this_property": ["r²SCAN+rVV10 single point with band energies, 6 runs (18 atoms, 60 k-points, spin-polarised): from 5.5 min (bands at 1 k-point) to 16 min (bands at 263 k-points) on 16 vCPUs, summing to 77 min.", "BoltzTraP2, band interpolation and Boltzmann transport (18 atoms, 22 bands, 448 irreducible k-points): 5 s on 4 vCPUs (AMD EPYC).", "Together these used 21 vCPU-hours."]}}